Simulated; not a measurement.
{"molecule": "PdCp(NH2)", "what": "The cross section and rate for the ionisation of amido(cyclopentadienyl)palladium by electrons, with its polarisability, in the gas", "formula": "C5H7NPd", "ligands": {"Cp": "cyclopentadienyl", "NH2": "amido"}, "about": "Each species is calculated as one molecule in vacuum, in its lowest form found. Molecules are chosen to fill series, and some have never been made.", "series": ["The ions of MCp(NH2), in the gas", "The ions of Pd(NH2)X, in the gas", "The ions of PdCpX, in the gas"], "method": {"structure": "The lowest form found of the neutral, a singlet, from starts that the learned potential OrbMol-v2 proposed. It was relaxed in ωB97X-D3(BJ), in PySCF.", "cross_section": "The binary-encounter-Bethe (BEB) model of Kim and Rudd (Phys. Rev. A 50, 3954), a formula with no fitted constant, on the binding and kinetic energies of Hartree–Fock orbitals from PySCF 2.15.1. Those are in def2-TZVP. The level with the largest share (90%) of the orbital that ωB97X-D3(BJ)'s ion lacks is moved to ωB97M-V's vertical ionisation energy, as is any that lies above that, and the others keep Hartree–Fock's energies, which are often too deep. The rates depend strongly on those levels, so they're rougher than the peak. It's the total over all the ions that a collision gives, but leaves out excitation followed by autoionisation. Orbitals of like energies are listed together. Atoms beyond Ne have that basis uncontracted, and SBKJC core potentials, after Huo and Kim (Chem. Phys. Lett. 319, 576). Ionisation from those cores is left out.", "on_G₀W₀'s_levels": "The same sum, on ωB97X-D3(BJ)'s orbitals in that basis, with their binding energies from PySCF's G₀W₀ (density-fitted, by analytic continuation), and with no level moved. Each estimates a band of the photoelectron spectrum, without spin–orbit coupling, though beyond about 20 eV a real band often breaks up into satellites. Levels that DFT puts deeper than 40 eV only keep DFT's energies, and are marked so. A level's make-up is Löwdin's, in the free atoms' orbitals.", "dipole_and_polarisability": "ωB97M-V without its VV10 term, in PySCF, with all electrons in x2c-TZVPPall and diffuse functions. The polarisability is the electronic part alone, from the dipole in small static fields."}, "checks_against_measurements": ["On 1 measured peak cross section of a transition metal's compound, BEB on Hartree–Fock's levels is off by 0.30 Å² (2.0%), but that is too few to judge. BEB on G₀W₀'s levels is off by 9.7%.", "The rates, and the cross sections away from the peak, aren't checked.", "On 23 measured first photoelectron bands of transition metals' compounds (mostly closed shells), G₀W₀ is off by a mean of 0.25 eV (2.6%) and at most 0.7 eV, which passes the limit of 5% that was set beforehand. Their deeper levels aren't checked.", "On 16 measured polarisabilities (of hydrides, halides, three metallocenes and OsO4), ωB97M-V is off by a mean of 0.31 Å³ (3.6%), which passes the limit of 6% that was set beforehand, as do its trends. It had no case like this one, so this counts as unchecked."], "doubts": ["Some of these results are doubtful; see the notes after them."], "vertical_ionisation_energy_eV": {"ωB97M-V": 7.58, "PBE0-D3(BJ)": 7.36, "r²SCAN-D4": 7.2, "B2GP-PLYP-D3(BJ)": 7.34, "CCSD(T)": 7.6}, "Hartree–Fock_orbitals_[binding_eV,kinetic_eV,electrons]": [[8.1, 40.9, 2, "moved to the ionisation energy"], [8.8, 36.0, 2], [10.0, 51.4, 2], [12.0, 64.9, 2], [12.5, 81.1, 2], [12.7, 70.3, 2], [13.1, 74.7, 2], [14.0, 37.3, 2], [14.6, 38.6, 4], [15.0, 36.4, 2], [15.3, 40.1, 2], [16.2, 42.6, 2], [16.6, 38.8, 2], [19.5, 27.2, 2], [20.4, 35.8, 4], [26.0, 40.4, 2], [26.7, 42.2, 2], [29.1, 50.2, 2], [32.0, 38.1, 2], [69.6, 70.6, 6], [109.0, 44.8, 2], [306.1, 435.9, 10], [422.1, 602.0, 2]], "BEB_cross_section_Å²": {"8 eV": 0.089, "10 eV": 0.736, "12 eV": 1.67, "15 eV": 3.4, "20 eV": 7.09, "30 eV": 12.6, "50 eV": 17.4, "70 eV": 18.6, "100 eV": 18.3, "200 eV": 14.9, "500 eV": 8.92, "1000 eV": 5.46}, "its_peak": {"eV": 78, "Å²": 18.6}, "BEB_rate_coefficient_for_Maxwellian_electrons_m³_per_s": {"kT = 2 eV": {"value": 9.2e-16, "with_the_methods'_highest_and_lowest_ionisation_energies": [9.1e-16, 1.1e-15]}, "kT = 3 eV": {"value": 5.4e-15, "with_the_methods'_highest_and_lowest_ionisation_energies": [5.4e-15, 6e-15]}, "kT = 5 eV": {"value": 2.9e-14, "with_the_methods'_highest_and_lowest_ionisation_energies": [2.9e-14, 3e-14]}, "kT = 10 eV": {"value": 1.3e-13, "with_the_methods'_highest_and_lowest_ionisation_energies": [1.3e-13, 1.4e-13]}}, "on_G₀W₀'s_levels": {"G₀W₀_levels_[binding_eV,kinetic_eV,electrons,make-up]": [[7.5, 53.2, 2, "60% C 2p, 31% Pd 4d"], [8.3, 44.5, 2, "52% N 2p, 33% C 2p"], [8.8, 61.1, 2, "50% Pd 4d, 20% N 2p"], [9.5, 81.9, 2, "95% Pd 4d"], [10.0, 69.0, 2, "74% Pd 4d"], [10.4, 64.3, 2, "64% Pd 4d, 29% C 2p"], [10.7, 58.3, 2, "54% Pd 4d, 22% N 2p"], [12.8, 41.2, 2, "50% C 2p, 23% N 2p"], [13.3, 37.9, 4, "75% C 2p"], [13.7, 39.0, 2, "57% C 2p, 21% H 1s"], [13.8, 35.0, 2, "66% C 2p"], [14.3, 37.8, 2, "55% C 2p"], [15.3, 37.3, 2, "61% N 2p, 30% H 1s"], [17.6, 27.1, 2, "54% C 2p, 29% H 1s"], [18.1, 36.7, 4, "48% C 2p, 26% C 2s"], [22.4, 41.4, 2, "54% C 2s, 29% C 2p"], [22.9, 43.0, 2, "56% C 2s, 29% C 2p"], [25.1, 51.3, 2, "63% N 2s, 30% H 1s"], [27.0, 38.7, 2, "63% C 2s, 24% C 2p"], [60.5, 70.9, 6, "99% Pd 4p", "DFT's"], [95.8, 45.4, 2, "98% Pd 4s", "DFT's"], [280.1, 435.5, 10, "99% C 1s", "DFT's"], [391.4, 601.5, 2, "100% N 1s", "DFT's"]], "BEB_cross_section_Å²": {"8 eV": 0.0893, "10 eV": 0.944, "12 eV": 2.39, "15 eV": 4.97, "20 eV": 9.56, "30 eV": 16.0, "50 eV": 21.2, "70 eV": 22.3, "100 eV": 21.7, "200 eV": 17.5, "500 eV": 10.4, "1000 eV": 6.33}, "its_peak": {"eV": 74, "Å²": 22.3}, "BEB_rate_coefficient_for_Maxwellian_electrons_m³_per_s": {"kT = 2 eV": 1.2e-15, "kT = 3 eV": 7.5e-15, "kT = 5 eV": 3.9e-14, "kT = 10 eV": 1.7e-13}, "agreement": "Its first level, at 7.50 eV, is 1% below ωB97M-V's vertical ionisation energy without its spin–orbit shift. Its peak is 20% above that on Hartree–Fock's levels, and its rate at kT = 3 eV is 37% above theirs."}, "in_ωB97M-V": {"dipole_moment_D": 1.28, "mean_polarisability_Å³": 15.7}, "atoms_in_ωB97X-D3(BJ)_Å": "Pd 0.000 0.000 0.000; C -0.429 1.449 -1.604; C 0.960 1.582 -1.411; C 1.633 0.425 -2.010; C 0.673 -0.477 -2.395; C -0.640 0.089 -2.024; H -1.197 2.188 -1.378; H 1.466 2.475 -1.041; H 2.713 0.287 -2.061; H 0.830 -1.467 -2.824; H -1.603 -0.346 -2.297; N -0.777 -1.336 1.121; H -0.692 -2.314 0.862; H -1.730 -1.204 1.442", "notes_on_the_results": {"doubts": ["In the reference determinant of CCSD(T), PdCp(NH2)⁺ at the neutral's structure is a mixture of spins (⟨S²⟩ is 1.12, against 0.75 for a pure doublet), which makes CCSD(T) less sure."]}, "run_times": ["ωB97X-D3(BJ) relaxations of a neutral species, with its vibrations, and its single points in four functionals and with spin–orbit coupling, and its ions at that structure, its Hartree–Fock orbitals and its dipole in small fields, in PySCF (14 atoms): 1,047 s on 8 vCPUs (AMD EPYC).", "ωB97X-D3(BJ) single points of a neutral and its cation, with the neutral's Hartree–Fock orbitals and G0W0 levels, in PySCF (14 atoms): 113 s on 8 vCPUs (AMD EPYC)."]}